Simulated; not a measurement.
{"formula": "MnO", "space_group": "R-3m", "property": "sound speeds, the Debye temperature, and rough estimates of the thermal conductivity", "method": {"name": "Christoffel's equation for sound, starting from the crystal as relaxed in optB86b-vdW", "program": "VASP 6.6.1", "run_in": "optB86b-vdW", "by_quantity": ["Debye temperature, longitudinal speed of sound, transverse speed of sound: optB86b-vdW, from the elastic constants"], "in_general": "The elastic constants, from strained cells in the ground state's own method, give the speeds and the Debye temperature. Cahill's model gives the conductivity of a glass, and Slack's formula a rough one for the crystal, with no scattering calculated and the anharmonicity guessed from Poisson's ratio. In our test on 51 measured crystals, with r²SCAN's elastic constants, Slack's was typically off by a factor of 2.6, either way. The ground state's own program gives the stresses. Our own scripts fit the elastic constants to them, and apply the published formulas."}, "structure": {"cell": {"a": 3.161, "c": 7.376}, "sites": [["Mn", "3a", 0, 0, 0], ["O", "3b", 0, 0, 0.5]], "relaxed_in": "optB86b-vdW", "starting_structure": "a measured one from the Crystallography Open Database"}, "values": {"longitudinal_sound_speed_of_a_polycrystal_in_km/s": 6.33, "shear_sound_speed_of_a_polycrystal_in_km/s": 3.0, "Debye_mean_of_the_sound_speeds_in_km/s": 3.36, "highest_sound_speed_in_any_direction_in_km/s": 6.81, "lowest_sound_speed_in_any_direction_in_km/s": 2.6, "acoustic_impedance_of_a_polycrystal_in_MRayl": 35.1, "Debye_temperature_from_the_elastic_constants_in_K": 455, "least_lattice_thermal_conductivity_at_300_K_by_Cahill's_model_in_W/(m_K)": 1.18, "lattice_thermal_conductivity_at_300_K_by_Slack's_formula_in_W/(m_K)": 9.8}, "notes_on_the_results": {"notes": ["Sound, from the elastic constants by VASP's optB86b-vdW: in a polycrystal 6.33 km/s lengthwise and 3.00 in shear, from a bulk modulus of 155 GPa, a shear modulus of 50.0 GPa and a density of 5.54 g/cm³. Its acoustic impedance is 35.1 MRayl.", "The three waves' speeds in km/s are 6.78, 3.36 and 2.60 along a; 5.98, 2.70 and 2.70 along c. Over all directions they range from 2.60 to 6.81.", "Debye temperature: 455 K, from a mean speed of 3.36 km/s, which is over the single crystal's directions and weights the slowest waves most.", "Cahill's model gives 1.18 W/(m K) at 300 K for the conductivity that its lattice would have as a glass, which is roughly the least that it could have.", "Slack's formula gives 9.8 W/(m K) at 300 K, for 2 atoms in the primitive cell and a Grüneisen parameter of 2.17, which is only guessed from Poisson's ratio, 0.35. No scattering of phonons was calculated."]}, "run_times": {"this_calculation": ["The learned potential PET-OMat, finite-difference Hessian to precondition DFT's relaxation, 5 runs (4 atoms): 2 s each on 4 vCPUs (AMD EPYC), summing to 10 s.", "VASP, optB86b-vdW relaxation in a fixed cell for the elastic constants, 5 runs (4 atoms, 500 k-points, spin-polarised, 1 step): 48 to 85 s each on 16 vCPUs, summing to 5.7 min.", "Together these used 92 vCPU-minutes."]}}